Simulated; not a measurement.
{"series": "Capture at the levels of La_Zr–Ti_Hf in Hf₀.₅Zr₀.₅O₂ in hafnia's polar orthorhombic form, with Hf and Zr in alternate (001) planes", "what_changes": "the charge", "about": "These values are gathered from the members' own records, and the series may have further members that aren't given here. A pair of members is compared in the methods that have both. The methods disagree on it if two put it in opposite orders, each by more than any stated margin, and it's otherwise too close to tell if one is within that margin. Signs are counted likewise. A percentage is null where the mean size is within the margin. Agreement between methods doesn't show that they're right.", "quantities": [{"quantity": "the level above the valence band, in eV", "methods_and_checks": ["DFT, in supercells of 120 to 224 sites, with the screened hybrid HSE06, r²SCAN with 1/ε∞ of exact exchange (DD-r²SCAN), the middle-range hybrid HISS and plain r²SCAN. Each has its own band edges and its own curves, along the line between the two charges' minima. A small v is a vacancy. HSE06's levels passed their lab check, missing 55 measured ones, mostly in Si, Ge and GaN, by 0.13 eV on average (10% of the gap), while HISS's and r²SCAN's failed it. HSE06's differences within a host missed by 0.14 eV, nearly their own mean size, its only three in oxides were about 0.4 eV too shallow, and no gate oxide or silicon nitride was checked."], "members": [{"member": "(+1/0)", "note": "Its own record has further notes. It's outside the gap in r²SCAN. The search for starts, in HSE06 or r²SCAN, met a state well under its own lowest La_Zr–Ti_Hf(+1), at this charge or another, in which the host had rearranged further or another defect had formed. That state wasn't taken as a start. The search for starts, in HSE06 or r²SCAN, met a state well under its own lowest La_Zr–Ti_Hf(0), at this charge or another, in which the host had rearranged further or another defect had formed. That state wasn't taken as a start.", "HSE06": 0.62, "DD-r²SCAN": 1.04, "HISS": 1.16, "r²SCAN": -0.05}, {"member": "(0/-1)", "note": "Its own record has further notes. The search for starts, in HSE06 or r²SCAN, met a state well under its own lowest La_Zr–Ti_Hf(0), at this charge or another, in which the host had rearranged further or another defect had formed. That state wasn't taken as a start.", "HSE06": 0.88, "DD-r²SCAN": 1.24, "HISS": 1.31, "r²SCAN": 0.28}, {"member": "(-1/-2)", "HSE06": 3.9, "DD-r²SCAN": 4.17, "HISS": 4.11, "r²SCAN": 3.42}, {"member": "(-2/-3)", "note": "Its own record has further notes.", "HSE06": 5.31, "DD-r²SCAN": 5.62, "HISS": 5.9, "r²SCAN": 4.42}], "agreement": {"margin": 0.03, "all methods": {"on_each_pair's_order": {"agree": 6, "disagree": 0}}, "DD-r²SCAN against HSE06": {"on_each_member's_sign": {"agree": 4, "disagree": 0}, "on_each_pair's_order": {"agree": 6, "disagree": 0}, "mean_difference": 0.34, "mean_absolute_difference_as_percent_of_the_mean_size": 12.7, "mean_absolute_difference_in_changes_between_members_as_percent_of_their_mean_size": 2.9}, "HISS against HSE06": {"on_each_member's_sign": {"agree": 4, "disagree": 0}, "on_each_pair's_order": {"agree": 6, "disagree": 0}, "mean_difference": 0.443, "mean_absolute_difference_as_percent_of_the_mean_size": 16.5, "mean_absolute_difference_in_changes_between_members_as_percent_of_their_mean_size": 7.3}, "r²SCAN against HSE06": {"on_each_pair's_order": {"agree": 6, "disagree": 0}, "mean_difference": -0.66, "mean_absolute_difference_as_percent_of_the_mean_size": 24.6, "mean_absolute_difference_in_changes_between_members_as_percent_of_their_mean_size": 7.6}}}, {"quantity": "the mean of the two charges' relaxation energies, in eV", "methods_and_checks": ["DFT, in supercells of 120 to 224 sites, with the screened hybrid HSE06, r²SCAN with 1/ε∞ of exact exchange (DD-r²SCAN), the middle-range hybrid HISS and plain r²SCAN. Each has its own band edges and its own curves, along the line between the two charges' minima. A small v is a vacancy. These missed their lab check: 20 in HSE06, mostly in GaN, were too large by 0.17 eV on average (53% of their mean), as an offset and not a factor, though changes within a host were good to 28%."], "members": [{"member": "(+1/0)", "note": "Its own record has further notes. HSE06's, DD-r²SCAN's and r²SCAN's rest on an extended curve.", "HSE06": 1.19, "DD-r²SCAN": 1.29, "HISS": 1.42, "r²SCAN": 0.92}, {"member": "(0/-1)", "note": "Its own record has further notes. HSE06's and r²SCAN's rest on an extended curve.", "HSE06": 1.31, "DD-r²SCAN": 1.29, "HISS": 1.44, "r²SCAN": 0.96}, {"member": "(-1/-2)", "HSE06": 1.07, "DD-r²SCAN": 1.1, "HISS": 1.2, "r²SCAN": 0.89}, {"member": "(-2/-3)", "note": "Its own record has further notes. HSE06's and r²SCAN's rest on an extended curve.", "HSE06": 0.89, "DD-r²SCAN": 0.95, "HISS": 1.06, "r²SCAN": 0.68}], "agreement": {"margin": 0.03, "all methods": {"on_each_member's_sign": {"agree": 4, "disagree": 0}, "on_each_pair's_order": {"agree": 4, "disagree": 0}}, "DD-r²SCAN against HSE06": {"on_each_member's_sign": {"agree": 4, "disagree": 0}, "on_each_pair's_order": {"agree": 5, "disagree": 0}, "mean_difference": 0.0425, "mean_absolute_difference_as_percent_of_the_mean_size": 4.7, "mean_absolute_difference_in_changes_between_members_as_percent_of_their_mean_size": 28.3}, "HISS against HSE06": {"on_each_member's_sign": {"agree": 4, "disagree": 0}, "on_each_pair's_order": {"agree": 5, "disagree": 0}, "mean_difference": 0.165, "mean_absolute_difference_as_percent_of_the_mean_size": 14.8, "mean_absolute_difference_in_changes_between_members_as_percent_of_their_mean_size": 24.6}, "r²SCAN against HSE06": {"on_each_member's_sign": {"agree": 4, "disagree": 0}, "on_each_pair's_order": {"agree": 5, "disagree": 0}, "mean_difference": -0.253, "mean_absolute_difference_as_percent_of_the_mean_size": 22.6, "mean_absolute_difference_in_changes_between_members_as_percent_of_their_mean_size": 41.3}}}, {"quantity": "the classical barrier to capturing an electron, in eV, where the level is in the gap and the curves give one under 2.5", "methods_and_checks": ["DFT, in supercells of 120 to 224 sites, with the screened hybrid HSE06, r²SCAN with 1/ε∞ of exact exchange (DD-r²SCAN), the middle-range hybrid HISS and plain r²SCAN. Each has its own band edges and its own curves, along the line between the two charges' minima. A small v is a vacancy. These missed their lab check: half of 16 in HSE06 were 0.12 to 2.3 eV where the measured activation energy is under 0.09, so a high one doesn't show that the real capture is slow."], "members": [{"member": "(+1/0)", "note": "Its own record has further notes. HSE06's is over 2.5."}, {"member": "(0/-1)", "note": "Its own record has further notes."}, {"member": "(-1/-2)", "note": "DD-r²SCAN's and r²SCAN's rest on an extended curve.", "HSE06": 0.09, "r²SCAN": 0.01}, {"member": "(-2/-3)", "note": "Its own record has further notes. r²SCAN's rests on an extended curve.", "HSE06": 0.09, "DD-r²SCAN": 0.01, "HISS": 0.05}]}, {"quantity": "the classical barrier to capturing a hole, in eV, where the level is in the gap and the curves give one under 2.5", "methods_and_checks": ["DFT, in supercells of 120 to 224 sites, with the screened hybrid HSE06, r²SCAN with 1/ε∞ of exact exchange (DD-r²SCAN), the middle-range hybrid HISS and plain r²SCAN. Each has its own band edges and its own curves, along the line between the two charges' minima. A small v is a vacancy. These missed their lab check: half of 16 in HSE06 were 0.12 to 2.3 eV where the measured activation energy is under 0.09, so a high one doesn't show that the real capture is slow."], "members": [{"member": "(+1/0)", "note": "Its own record has further notes. HSE06's and DD-r²SCAN's rest on an extended curve.", "HSE06": 0.06, "DD-r²SCAN": 0.01, "HISS": 0.01}, {"member": "(0/-1)", "note": "Its own record has further notes. HSE06's, DD-r²SCAN's and r²SCAN's rest on an extended curve.", "HSE06": 0.02, "DD-r²SCAN": 0.0, "HISS": 0.0}, {"member": "(-1/-2)"}, {"member": "(-2/-3)", "note": "Its own record has further notes. HSE06's is over 2.5."}]}]}